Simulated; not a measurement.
{"formula": "FeTi2O5", "space_group": "Cmcm", "property": "altermagnetism and spin splitting", "method": {"name": "r²SCAN+U (U = 2.5 eV on Fe and 1.4 eV on Ti)", "program": "dft", "known_error": "Its classing of a given order agreed with a second analysis for all 137 antiferromagnets in our tests, so it is as sure as the calculated order and structure."}, "notes": ["These values belong to the calculated collinear order, which may well not be the real one, and another order would have others.", "The remaining notes are on the crystal's structure and ground state.", "In our tests on oxides, the gap in r²SCAN with a U missed measured ones by 0.5 eV on average, and was about as often too wide as too narrow.", "r²SCAN+U can choose the wrong magnetic order, or give one to a crystal that really has none."], "structure": {"cell": {"a": 3.739, "b": 9.825, "c": 10.13}, "sites": [["Fe", "4c", 0, 0.1917, 0.25], ["Ti", "8f", 0, 0.1338, 0.5666], ["O", "4c", 0, 0.7939, 0.25], ["O", "8f", 0, 0.0455, 0.1116], ["O", "8f", 0, 0.3137, 0.0583]], "relaxed_in": "r²SCAN+U (U = 2.5 eV on Fe and 1.4 eV on Ti)", "starting_structure": "a calculated one from the Materials Project"}, "values": {"is_altermagnet": false, "largest_spin_moment_within_a_sphere_μB": 3.4}, "ground_state": {"method": "r²SCAN+U", "program": "dft", "energy_above_hull_meV_per_atom": 2, "magnetic_order": "antiferromagnetic"}, "notes_on_the_results": {"notes": ["In the calculated order, spins are opposed in all of the Fe–Fe pairs at 3.74 Å and in half at 5.26 Å. The real crystal's pattern can be another.", "It isn't an altermagnet, since a translation takes one spin's atoms to the other's, which makes the two spins' bands the same at every k-point. None of the orders that were searched is one."]}}